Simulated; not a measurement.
{"formula": "In2CrF4", "space_group": "I4/mmm", "property": "relaxed structure and formation energy", "method": {"name": "r²SCAN+U (U = 1 eV on Cr)", "program": "dft", "known_error": "On oxides and halides with a U in our tests, it missed measured formation enthalpies by 0.03 eV per atom and volumes by 1% on average. Its competing phases and elements may have used any of our builds. Put on one zero, their energies agreed within 0.13 meV per atom in nine of ten, but about one magnetic run in fifty ended in another state."}, "notes": ["A learned potential took the relaxation's first steps, and DFT finished it. No distortion of lower symmetry was looked for, except any that an order of spins or orbitals brings, so the crystal may be unstable against one.", "The hull is built from a list of measured and predicted phases of these elements, in the same method. Most of those were relaxed by a learned potential and then loosely by DFT, which in a few left the potential's cell as it was.", "The energies of the metals with a U, and of O₂, F₂ and Cl₂, each have a shift that is fitted to measured formation enthalpies.", "In our tests on fluorides of Cr and Co, the method favoured the metal's higher valence by about 0.2 eV per metal atom, which bears on the energy above the hull.", "The states at the Fermi level are averaged over about 0.1 eV.", "A label such as F1 counts that element's sites, in the structure's order.", "The formation energy is relative to tetragonal In, Cr's fitted energy and F₂'s fitted energy.", "Our list of phases has no other structure of this formula, so none was compared.", "r²SCAN+U can choose the wrong magnetic order, or give one to a crystal that really has none."], "caution": "Some of these results are doubtful; see the notes after them.", "values": {"formation_energy_eV_per_atom": -2.099, "energy_above_hull_meV_per_atom": 179, "band_gap_eV": 0.0, "states_at_fermi_level_per_eV_per_atom": 0.19, "unenhanced_sommerfeld_coefficient_mJ_per_K2_per_mol_of_atoms": 0.45, "density_g_per_cm3": 4.87, "volume_Å3_per_atom": 17.41, "magnetic_order": "ferromagnetic", "kind_of_order_is_decided_in_this_method": false, "net_moment_μB_per_formula_unit": 3.88, "dimensions_of_bonding": 3, "is_polar": false, "nearest_neighbours_Å": {"Cr–F": 1.95, "In–F": 2.91}, "neighbours": {"In": "9 F (1 at 2.91, 4 at 2.94 and 4 at 2.97 Å)", "Cr": "6 F (2 at 1.95 and 4 at 2.10 Å) [CrF₆ octahedron]", "F1": "2 Cr at 2.10 Å (180° apart) and 4 In at 2.94 Å", "F2": "1 Cr at 1.95 Å and 5 In (1 at 2.91 and 4 at 2.97 Å)"}, "shortest_distances_of_other_pairs_Å": {"In–Cr": 3.61}, "lowest_mixture_of_other_formulas": [{"formula": "CrF3", "space_group": "R-3c", "share_of_atoms": 0.571, "formation_energy_eV_per_atom": -3.044, "structure_is_from": "the Materials Project"}, {"formula": "InF2", "space_group": "C2/c", "share_of_atoms": 0.214, "formation_energy_eV_per_atom": -2.512, "structure_is_from": "Alexandria"}, {"formula": "In", "share_of_atoms": 0.214}], "energy_above_that_mixture_meV_per_atom": 179}, "structure": {"cell": {"a": 4.195, "c": 13.849}, "sites": [["In", "4e", 0, 0, 0.3512], ["Cr", "2a", 0, 0, 0], ["F", "4c", 0, 0.5, 0], ["F", "4e", 0, 0, 0.1411]], "relaxed_in": "r²SCAN+U (U = 1 eV on Cr)", "before_relaxation": {"source": "a calculated one from the Alexandria database", "space_group": "I4/mmm", "cell": {"a": 4.389, "c": 13.279}, "sites": [["In", "4e", 0, 0, 0.3539], ["Cr", "2a", 0, 0, 0], ["F", "4c", 0, 0.5, 0], ["F", "4e", 0, 0, 0.152]]}}, "notes_on_the_results": {"notes": ["Through its 9 F, In shares faces with 5 In and 4 Cr, edges with 4 In, and corners with 8 In and 1 Cr. Through its 6 F, Cr shares faces with 8 In, and corners with 2 In and 4 Cr (Cr–F–Cr 180°).", "The magnetic order is undecided, since the lowest states are too close to rank with confidence.", "Occupations of the d shells' natural orbitals, out of 1 for each spin, with U = 1 eV on Cr: Cr, majority 0.99 × 3, 0.82, 0.22 and minority 0.14, 0.09, 0.05 × 2, 0.04.", "The electrons with a U may settle in several states, and this is the lowest that a search found in this cell.", "Its electrons could fill whole bands, but these overlap the next by at least 1.14 eV.", "The crystal comes out as a metal with its U, which suits insulators: a U favours moments, and an order of charges or orbitals that would open a gap can be missed."]}, "run_times": {"relaxation_and_ground_state": ["The learned potential PET-OMat, first guess at the structure, which DFT may not use (7 atoms): 9 s on 4 vCPUs (AMD EPYC).", "r²SCAN+U single point, 10 runs (spin-polarised): from 4 s (7 atoms, 75 k-points, light settings) to 16 s (14 atoms, 128 k-points, light settings) on 4 vCPUs, summing to 1.7 min.", "r²SCAN+U single point, 2 runs (spin-polarised, light settings): 8 s (14 atoms, 144 k-points) and 21 s (28 atoms, 128 k-points) on 16 vCPUs (AMD EPYC).", "r²SCAN+U search for the lowest filling of the orbitals, 2 runs (7 atoms, 32 k-points, spin-polarised, light settings): 5 to 6 s each on 4 vCPUs.", "r²SCAN+U relaxation, 4 runs (spin-polarised): from 13 s (14 atoms, 392 k-points, 2 steps) to 26 s (7 atoms, 784 k-points, 7 steps) on 16 vCPUs (AMD EPYC), summing to 83 s.", "r²SCAN+U single point with band energies (7 atoms, 784 k-points, bands at 172 k-points, spin-polarised): 14 s on 16 vCPUs (AMD EPYC).", "r²SCAN+U single point with band energies, 2 runs (7 atoms, 784 k-points, spin-polarised): 15 s (bands at 15 k-points) and 19 s (bands at 10 k-points) on 4 vCPUs (Intel Xeon).", "Together these used 44 vCPU-minutes."]}}